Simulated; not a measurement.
{"formula": "PtTe", "space_group": "R-3m", "property": "sound speeds, the Debye temperature, and rough estimates of the thermal conductivity", "method": {"name": "Christoffel's equation for sound, starting from the crystal as relaxed in LAK", "program": "VASP 6.6.1", "run_in": "LAK", "by_quantity": ["Debye temperature, longitudinal speed of sound, transverse speed of sound: LAK, from the elastic constants"], "in_general": "The elastic constants, from strained cells in the ground state's own method, give the speeds and the Debye temperature. Cahill's model gives the conductivity of a glass, and Slack's formula a rough one for the crystal, with no scattering calculated and the anharmonicity guessed from Poisson's ratio. In our test on 51 measured crystals, with r²SCAN's elastic constants, Slack's was typically off by a factor of 2.6, either way. The ground state's own program gives the stresses. Our own scripts fit the elastic constants to them, and apply the published formulas.", "caveats": ["LAK has no long-range dispersion forces, so any speed that rests on contacts between neutral layers, chains or molecules is unsure."]}, "notes": ["LAK has no long-range dispersion forces, so any speed that rests on contacts between neutral layers, chains or molecules is unsure."], "caution": "Some of these results are doubtful; see the notes after them.", "values": {"longitudinal_sound_speed_of_a_polycrystal_in_km/s": 2.56, "shear_sound_speed_of_a_polycrystal_in_km/s": 1.34, "Debye_mean_of_the_sound_speeds_in_km/s": 1.42, "highest_sound_speed_in_any_direction_in_km/s": 3.36, "lowest_sound_speed_in_any_direction_in_km/s": 0.99, "acoustic_impedance_of_a_polycrystal_in_MRayl": 26.7, "Debye_temperature_from_the_elastic_constants_in_K": 143, "least_lattice_thermal_conductivity_at_300_K_by_Cahill's_model_in_W/(m_K)": 0.33, "lattice_thermal_conductivity_at_300_K_by_Slack's_formula_in_W/(m_K)": null}, "structure": {"cell": {"a": 4.048, "c": 21.71}, "sites": [["Pt", "6c", 0, 0, 0.1305], ["Te", "6c", 0, 0, 0.4084]], "relaxed_in": "LAK", "starting_structure": "a measured one from the Crystallography Open Database"}, "notes_on_the_results": {"notes": ["Sound, from the elastic constants by VASP's LAK: in a polycrystal 2.56 km/s lengthwise and 1.34 in shear, from a bulk modulus of 43.5 GPa, a shear modulus of 18.8 GPa and a density of 10.44 g/cm³. Its acoustic impedance is 26.7 MRayl.", "The three waves' speeds in km/s are 3.33, 1.76 and 0.99 along a; 1.85, 1.12 and 1.12 along c. Over all directions they range from 0.99 to 3.36.", "Debye temperature: 143 K, from a mean speed of 1.42 km/s, which is over the single crystal's directions and weights the slowest waves most.", "Cahill's model gives 0.33 W/(m K) at 300 K for the conductivity that its lattice would have as a glass, which is roughly the least that it could have.", "In LAK it is a metal, whose electrons carry and scatter heat, so Slack's estimate is left out.", "A strain moves atoms by up to 0.06 Å, so a constant may depend on the strain's size."]}, "run_times": {"this_calculation": ["The learned potential PET-OMat, finite-difference Hessian to precondition DFT's relaxation, 5 runs (4 atoms): 9 to 11 s each on 4 vCPUs (AMD EPYC), summing to 48 s.", "VASP, LAK relaxation in a fixed cell for the elastic constants, 5 runs (4 atoms, 18×18×18 k-mesh): from 5.7 min (2 steps) to 37 min (5 steps) on 32 vCPUs, summing to 2.1 h.", "VASP, LAK single point for the elastic constants (4 atoms, 18×18×18 k-mesh): 7.0 min on 16 vCPUs (AMD EPYC).", "Together these used 71 vCPU-hours."]}}